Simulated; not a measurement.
{"formula": "Hf2ZrSi2", "space_group": "P4/mbm", "property": "relaxed structure and formation energy", "method": {"name": "r²SCAN", "program": "dft", "known_error": "On alloys and other crystals with few anions or none in our tests, it missed measured formation enthalpies by 0.05 eV per atom and volumes by 1.5% on average. Its competing phases and elements may have used any of our builds. Put on one zero, their energies agreed within 0.13 meV per atom in nine of ten, but about one magnetic run in fifty ended in another state."}, "notes": ["A learned potential took the relaxation's first steps, and DFT finished it. No distortion of lower symmetry was looked for, except any that an order of spins or orbitals brings, so the crystal may be unstable against one.", "The values with spin–orbit coupling rest on a further run, with no atom moved. All the others leave it out.", "The hull is built from a list of measured and predicted phases of these elements, in the same method. Most of those were relaxed by a learned potential and then loosely by DFT, which in a few left the potential's cell as it was.", "In our tests the cohesive energies of 22 transition metals missed by 0.4 eV per atom on average, and a compound carries its elements' errors in proportion.", "The states at the Fermi level are averaged over about 0.1 eV.", "The formation energy is relative to hcp Hf, ω-Zr (lower in r²SCAN than its usual form) and diamond Si.", "Our list of phases has no other structure of this formula, so none was compared."], "values": {"formation_energy_eV_per_atom": -0.854, "energy_above_hull_meV_per_atom": 23, "cohesive_energy_eV_per_atom": 6.4, "band_gap_eV": 0.0, "states_at_fermi_level_per_eV_per_atom": 0.68, "unenhanced_sommerfeld_coefficient_mJ_per_K2_per_mol_of_atoms": 1.61, "density_g_per_cm3": 9.21, "volume_Å3_per_atom": 18.19, "magnetic_order": "none", "formation_energy_with_spin_orbit_eV_per_atom": -0.855, "band_gap_with_spin_orbit_eV": 0.0, "states_at_fermi_level_with_spin_orbit_per_eV_per_atom": 0.69, "dimensions_of_bonding": 3, "is_polar": false, "nearest_neighbours_Å": {"Si–Si": 2.44, "Hf–Si": 2.73, "Zr–Si": 2.8}, "neighbours": {"Hf": "6 Si (2 at 2.73 and 4 at 2.80 Å), 4 Zr at 3.18 Å and 7 Hf (1 at 3.47, 2 at 3.66 and 4 at 3.69 Å)", "Zr": "4 Si at 2.80 Å, 8 Hf at 3.18 Å and 2 Zr at 3.66 Å", "Si": "1 Si at 2.44 Å, 6 Hf (2 at 2.73 and 4 at 2.80 Å) and 2 Zr at 2.80 Å"}, "lowest_mixture_of_other_formulas": [{"formula": "Hf3Zr2Si4", "space_group": "P2_1/c", "share_of_atoms": 0.45, "formation_energy_eV_per_atom": -0.917, "structure_is_from": "Alexandria"}, {"formula": "Hf2Si", "space_group": "I4/mcm", "share_of_atoms": 0.3, "formation_energy_eV_per_atom": -0.789, "structure_is_from": "the Materials Project"}, {"formula": "HfZr2Si2", "space_group": "P4/mbm", "share_of_atoms": 0.25, "formation_energy_eV_per_atom": -0.911, "structure_is_from": "OQMD"}], "energy_above_that_mixture_meV_per_atom": 23}, "structure": {"cell": {"a": 7.053, "c": 3.657}, "sites": [["Hf", "4g", 0.1737, 0.6737, 0], ["Zr", "2b", 0, 0, 0.5], ["Si", "4h", 0.3775, 0.8775, 0.5]], "relaxed_in": "r²SCAN", "before_relaxation": {"source": "a calculated one from the Open Quantum Materials Database", "space_group": "P4/mbm", "cell": {"a": 7.073, "c": 3.659}, "sites": [["Hf", "4g", 0.1735, 0.6735, 0], ["Zr", "2b", 0, 0, 0.5], ["Si", "4h", 0.377, 0.877, 0.5]]}}, "notes_on_the_results": {"notes": ["The relaxed crystal is itself among the listed phases, one from OQMD.", "No lower state came from starting with parallel or opposed spins."]}, "run_times": {"relaxation_and_ground_state": ["The learned potential PET-MAD, first guess at the structure, which DFT may not use (10 atoms): 9 s on 4 vCPUs (Intel Xeon).", "r²SCAN single point, 10 runs: from 9 s (10 atoms, 180 k-points, light settings) to 2.1 min (20 atoms, 90 k-points, spin-polarised, light settings) on 4 vCPUs, summing to 6.7 min.", "r²SCAN single point, 2 runs (20 atoms, 96 k-points, spin-polarised, light settings): 8 to 20 s each on 16 vCPUs.", "r²SCAN relaxation, 2 runs (10 atoms, 4 steps): 19 s (216 k-points) and 33 s (450 k-points) on 4 vCPUs (Intel Xeon 6975P-C).", "r²SCAN single point with band energies (10 atoms, 224 k-points, bands at 138 k-points): 25 s on 4 vCPUs (Intel Xeon 6975P-C).", "r²SCAN single point with density of states (10 atoms, 108 k-points, 864-point k-mesh for the density of states): 11 s on 4 vCPUs (AMD EPYC 9R45).", "r²SCAN+SOC single point with density of states (10 atoms, 108 k-points, 864-point k-mesh for the density of states): 3 s on one H100 GPU.", "Together these used 41 vCPU-minutes and 3 s of an H100."]}}